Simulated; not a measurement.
{"formula": "SrLuCuTe3", "space_group": "Cmcm", "property": "relaxed structure and formation energy", "method": {"name": "r²SCAN+rVV10", "program": "our DFT code"}, "notes": ["A learned potential took the relaxation's first steps, and DFT finished it. No distortion of lower symmetry was looked for, except any that an order of spins or orbitals brings, so the crystal may be unstable against one.", "The values with spin–orbit coupling rest on a further run, with no atom moved. All the others leave it out. In our tests on six compounds, our DFT code and VASP differed by 0.01 eV per atom on average in the coupling's effect on the formation energy.", "The hull is built from a list of measured and predicted phases of these elements, in the same method. Most of those were relaxed by a learned potential and then loosely by DFT, which in a few left the potential's cell as it was.", "In our tests the cohesive energies of 22 transition metals missed by 0.4 eV per atom on average, and a compound carries its elements' errors in proportion.", "A label such as Te1 counts that element's sites, in the structure's order.", "The formation energy is relative to fcc Sr (ferromagnetic in r²SCAN+rVV10, unlike the real metal; the moments lower that metal by about 8 meV per Sr atom), hcp Lu (ferromagnetic in r²SCAN+rVV10, unlike the real metal; the moments lower that metal by about 25 meV per Lu atom), fcc Cu and trigonal Te.", "Our list of phases has no other structure of this formula, so none was compared.", "r²SCAN+rVV10 puts Cu's and Ag's filled d levels too high, so such a compound's gap is typically 0.6 to 1.1 eV too narrow, and can close.", "With spin–orbit coupling a gap in r²SCAN+rVV10 is usually too narrow, so it needn't be nearer the real one than the gap without."], "structure": {"cell": {"a": 4.286, "b": 14.38, "c": 11.127}, "sites": [["Sr", "4c", 0, 0.245, 0.25], ["Lu", "4a", 0, 0, 0], ["Cu", "4c", 0, 0.5303, 0.25], ["Te", "4c", 0, 0.9222, 0.25], ["Te", "8f", 0, 0.3605, 0.5614]], "relaxed_in": "r²SCAN+rVV10", "before_relaxation": {"source": "a calculated one from the Open Quantum Materials Database", "space_group": "Cmcm", "cell": {"a": 4.293, "b": 14.511, "c": 11.146}, "sites": [["Sr", "4c", 0, 0.245, 0.25], ["Lu", "4a", 0, 0, 0], ["Cu", "4c", 0, 0.5321, 0.25], ["Te", "4c", 0, 0.9223, 0.25], ["Te", "8f", 0, 0.3598, 0.5593]]}}, "values": {"formation_energy_eV_per_atom": -1.358, "energy_above_hull_meV_per_atom": 0, "cohesive_energy_eV_per_atom": 4.39, "band_gap_eV": 0.83, "gap_is_direct": false, "least_direct_gap_eV": 1.11, "density_g_per_cm3": 6.87, "volume_Å3_per_atom": 28.57, "magnetic_order": "none", "formation_energy_with_spin_orbit_eV_per_atom": -1.348, "band_gap_with_spin_orbit_eV": 0.62, "least_direct_gap_with_spin_orbit_eV": 0.93, "dimensions_of_bonding": 3, "is_polar": false, "nearest_neighbours_Å": {"Cu–Te": 2.62, "Lu–Te": 3.0, "Sr–Te": 3.33}, "neighbours": {"Sr": "8 Te (2 at 3.33, 4 at 3.36 and 2 at 3.84 Å) and 2 Cu at 3.76 Å", "Lu": "6 Te (2 at 3.00 and 4 at 3.01 Å) and 4 Cu at 3.54 Å [LuTe₆ octahedron]", "Cu": "4 Te (2 at 2.62 and 2 at 2.65 Å) and 4 Lu at 3.54 Å [CuTe₄ tetrahedron]", "Te1": "2 Cu at 2.65 Å (108° apart), 2 Lu at 3.00 Å and 2 Sr at 3.33 Å", "Te2": "1 Cu at 2.62 Å, 2 Lu at 3.01 Å and 3 Sr (2 at 3.36 and 1 at 3.84 Å)"}, "lowest_mixture_of_other_formulas": [{"formula": "SrLu2Te4", "space_group": "Pnma", "share_of_atoms": 0.583, "formation_energy_eV_per_atom": -1.698, "structure_is_by_analogy": true}, {"formula": "Cu7Te4", "space_group": "P-3m1", "share_of_atoms": 0.229, "formation_energy_eV_per_atom": -0.071, "structure_is_from": "OQMD"}, {"formula": "SrTe", "space_group": "Fm-3m", "share_of_atoms": 0.167, "formation_energy_eV_per_atom": -2.04, "structure_is_from": "the Materials Project"}, {"formula": "Cu", "share_of_atoms": 0.021}], "energy_above_that_mixture_meV_per_atom": -11}, "notes_on_the_results": {"notes": ["Through its 8 Te, Sr shares faces with 2 Sr, edges with 4 Sr, 6 Lu and 3 Cu, and corners with 4 Lu and 4 Cu. Through its 6 Te, Lu shares edges with 6 Sr, 2 Lu and 4 Cu, and corners with 4 Sr and 2 Lu (Lu–Te–Lu 136°). Through its 4 Te, Cu shares edges with 3 Sr and 4 Lu, and corners with 4 Sr and 2 Cu (Cu–Te–Cu 108°).", "The relaxed crystal is itself among the listed phases, one from our own calculations.", "No moments survive from a start with parallel spins.", "The band gap is indirect, from Γ to the zone-boundary point k = (0, 1, 0). The least direct gap lies at the zone-boundary point k = (0, 1, 0). Here k is in the reciprocal axes of the conventional cell."], "on_the_method": {"known_error": "On compounds with a large volume per atom in our tests, it missed measured formation enthalpies by 0.06 eV per atom and volumes by 1.7% on average. Its competing phases and elements may have used any of our builds. Put on one zero, their energies agreed within 0.13 meV per atom in nine of ten, but about one magnetic run in fifty ended in another state."}}, "run_times": {"relaxation_and_ground_state": ["The learned potential PET-MAD, first guess at the structure, which DFT may not use (12 atoms): 12 s on 4 vCPUs (AMD EPYC).", "Our DFT code, r²SCAN+rVV10 single point, 3 runs (12 atoms): from 20 s (48 k-points) to 27 s (108 k-points) on 4 vCPUs (Intel Xeon), summing to 74 s.", "Our DFT code, r²SCAN+rVV10 single point (12 atoms, 160 k-points): 18 s on 16 vCPUs (Intel Xeon).", "Our DFT code, r²SCAN+rVV10 relaxation (12 atoms, 81 k-points, 5 steps): 9 s on 16 vCPUs (Intel Xeon).", "Our DFT code, r²SCAN+rVV10 single point with band energies (12 atoms, 80 k-points, bands at 99 k-points): 25 s on 16 vCPUs (Intel Xeon).", "Our DFT code, r²SCAN+rVV10 single point with band energies (12 atoms, 80 k-points, bands at 8 k-points): 28 s on 4 vCPUs (Intel Xeon).", "Our DFT code, r²SCAN+rVV10+SOC single point with band energies, 2 runs (12 atoms, 48 k-points): 16 s (bands at 11 k-points) and 47 s (with a search for the band edges over many further k-points) on 16 vCPUs.", "Together these used 38 vCPU-minutes."]}}